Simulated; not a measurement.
{"formula": "Ti3PtZn2", "space_group": "P4mm", "property": "plasma frequency and Fermi velocity", "method": {"name": "r²SCAN", "program": "The DFT code and BoltzTraP2 26.3.1", "known_error": "In our tests on 28 metals, its plasma frequencies missed the measured ones by 13% in the median and were mostly too high, most of all in the magnets Fe and FeSn, at 1.7 and 2.6 times the measured."}, "notes": ["BoltzTraP2 interpolated the bands from 288 irreducible k-points. The sums over the Fermi surface are at 300 K, without spin–orbit coupling. The plasma frequency is Drude's, unscreened. All electrons are taken to have one mean free path λ, which isn't calculated. Correlations that make electrons heavier are left out.", "These are the figures of the magnetic order that is given, and can change much with that order."], "caution": "The crystal's structure or ground state is in some doubt; see the notes after the results.", "values": {"plasma_frequency_eV": 1.99, "rms_fermi_velocity_1e5_m_per_s": 1.96, "resistivity_times_mean_free_path_1e-16_ohm_m2": 27.4, "lowest_plasma_frequency_eV": 0.8, "highest_plasma_frequency_eV": 2.37, "resistivity_times_mean_free_path_along_best_axis_1e-16_ohm_m2": 19.5, "resistivity_times_mean_free_path_along_worst_axis_1e-16_ohm_m2": 141}, "structure": {"cell": {"a": 3.236, "c": 8.918}, "sites": [["Ti", "1a", 0, 0, 0], ["Ti", "1a", 0, 0, 0.3414], ["Ti", "1b", 0.5, 0.5, 0.5242], ["Pt", "1b", 0.5, 0.5, 0.8514], ["Zn", "1a", 0, 0, 0.6877], ["Zn", "1b", 0.5, 0.5, 0.1754]], "relaxed_in": "r²SCAN", "starting_structure": "a calculated one from the Open Quantum Materials Database"}, "ground_state": {"method": "r²SCAN", "program": "dft", "energy_above_hull_meV_per_atom": 84, "magnetic_order": "antiferromagnetic"}, "notes_on_the_results": {"notes": ["The plasma frequency is 2.37 eV in the ab plane and 0.80 along c, with a root mean square of 1.99. On their own k-mesh, these sums have 0.61 states per eV and atom at the Fermi level.", "The resistivity times λ is 19.5 × 10⁻¹⁶ Ω m² in the ab plane and 141 along c, with a harmonic mean of 27.4.", "The remaining notes are on the crystal's structure and ground state.", "Only some starts reach its moments, and DFT often gives such a metal moments that the real one lacks, so this one's may not be real."]}, "run_times": {"this_property": ["r²SCAN single point with band energies, 5 runs (12 atoms, 486 k-points, spin-polarised): from 16 s (bands at 50 k-points) to 3.1 min (bands at 320 k-points) on 16 vCPUs, summing to 5.3 min.", "BoltzTraP2, band interpolation and Boltzmann transport, 3 runs (12 atoms, 16 bands): from 5 s (50 irreducible k-points) to 7 s (288 irreducible k-points) on 4 vCPUs (AMD EPYC), summing to 18 s.", "Together these used 85 vCPU-minutes."]}}